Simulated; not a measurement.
{"formula": "AlTaO4", "space_group": "Pbcn", "property": "surface energy and band edges", "of": {"face": "(1 1 0)", "termination": "O, with Al at 0.11 Å beneath it as cut"}, "method": {"name": "r²SCAN on a slab, with HSE06 for the band edges that are marked so", "program": "dft", "known_error": "In our tests on ten faces, ionisation energies were on average 0.4 eV off in HSE06 and 0.8 in r²SCAN, and up to 1.1 and 1.7 too low (MgO), and seven faces' affinities 0.3 and 0.4 eV off on average, and up to 0.9 and 1.2; the surface energy is untested."}, "notes": ["The band edges are the crystal's own, and leave out the face's states in the gap.", "The cut breaks 20.8 Al–O (1.87 to 1.92 Å) and 6.9 Ta–O (2.08 Å) bonds per nm², for the two new faces together.", "The slab is bare and stoichiometric. A learned potential (PET-OMat) chose its cut and starting positions, from which r²SCAN relaxed it, with its middle held. A reconstruction may have been missed.", "The values leave out spin–orbit coupling.", "The remaining notes are on the crystal's structure and ground state.", "In a wide-gap oxide of Ti, V, Nb, Ta, Mo or W, the gap in r²SCAN is typically 0 to 15% below the measured edge of absorption, by our tests."], "caution": "Some of these results are doubtful; see the notes after them.", "structure": {"cell": {"a": 4.473, "b": 11.287, "c": 4.758}, "sites": [["Al", "4c", 0, 0.0652, 0.25], ["Ta", "4c", 0, 0.3319, 0.25], ["O", "8d", 0.2261, 0.1873, 0.081], ["O", "8d", 0.2329, 0.0574, 0.577]], "relaxed_in": "r²SCAN", "starting_structure": "a measured one from the Crystallography Open Database", "slab": {"atoms": 120, "thickness_A": 20.8, "surface_cell": {"a": 4.76, "b": 12.14, "gamma": 90.0}}}, "values": {"surface_energy_J_per_m2": 1.4, "ionisation_energy_eV": 7.78, "electron_affinity_eV": 3.88, "ionisation_energy_hse06_eV": 8.6, "electron_affinity_hse06_eV": 3.61, "gap_at_face_eV": 3.79, "filled_surface_states_above_valence_top_eV": 0.11, "tensile_surface_stress_averaged_over_directions_N_per_m": -1.4, "outer_atoms_move_out_from_slab_middle_A": {"O": 0.28}}, "ground_state": {"method": "r²SCAN", "program": "dft", "energy_above_hull_meV_per_atom": 0, "magnetic_order": "none"}, "notes_on_the_results": {"notes": ["Relaxing forms new Al–O bonds of 1.78 Å in place of severed ones.", "It moves O atoms by up to 2.3 Å, so the values are of a face that has rearranged, and may no longer end as it was cut."]}, "run_times": {"this_property": ["The learned potential PET-OMat, first guess at the structure, which DFT may not use (24 atoms): 10 s on 4 vCPUs (Intel Xeon).", "The learned potential PET-OMat, screening and relaxations of candidate slabs, 4 runs: from 46 s (at most 128 atoms, 1 face) to 9.3 min (at most 128 atoms, 14 faces) on 16 vCPUs, summing to 16 min.", "r²SCAN relaxation in a fixed cell, 6 runs (cell with vacuum): from 24 s (24 atoms, 16 k-points, 4 steps) to 9.3 min (120 atoms, 8 k-points, 5 steps) on 16 vCPUs (AMD EPYC), summing to 23 min.", "r²SCAN single point, 6 runs (cell with vacuum): from 13 s (72 atoms, 6 k-points) to 3.2 min (120 atoms, 10 k-points) on 16 vCPUs (AMD EPYC), summing to 5.3 min.", "r²SCAN single point, 6 runs: from 5 s (24 atoms, 75 k-points) to 30 s (72 atoms, 3 k-points, cell with vacuum) on 4 vCPUs (AMD EPYC), summing to 72 s.", "r²SCAN single point with band energies, 3 runs (cell with vacuum): from 28 s (48 atoms, 25 k-points, bands at 46 k-points) to 4.2 min (120 atoms, 10 k-points, bands at 21 k-points) on 16 vCPUs (AMD EPYC), summing to 7.1 min.", "r²SCAN single point with band energies, 2 runs (24 atoms, bands at 1 k-point): 5 s (30 k-points) and 15 s (36 k-points) on 4 vCPUs.", "HSE06 single point with band energies (24 atoms, 30 k-points, bands at 3 k-points): 81 s on 16 vCPUs (AMD EPYC).", "HSE06 single point, 3 runs (cell with vacuum): from 39 s (24 atoms, 9 k-points) to 16 min (72 atoms, 6 k-points) on 16 vCPUs, summing to 23 min.", "Together these used 20 vCPU-hours.", "These runs were for 3 cuts of its faces together."]}}